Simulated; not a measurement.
{"formula": "CuS2", "space_group": "Pa-3", "property": "surface energy and work function", "of": {"face": "(1 1 0)", "termination": "S, with Cu2S2 at 0.82 Å beneath it as cut"}, "method": {"name": "r²SCAN on a slab", "program": "dft", "known_error": "In our r²SCAN tests, work functions were 0.2 eV too low on average and up to 0.7 (37 faces of 16 crystals), and five elements' mean surface energies within 21% of measurement; compounds' are untested."}, "notes": ["The surface stress is rough: in our test on one face of a metal, it went from 0.8 to 1.9 N/m with the mesh and the thickness.", "The cut breaks 16.9 Cu–S (2.45 Å) bonds per nm², for the two new faces together.", "The slab is bare and stoichiometric. A learned potential (PET-OMat) chose its cut and starting positions, from which r²SCAN relaxed it. A reconstruction may have been missed, and no other thickness was tried.", "The remaining notes are on the crystal's structure and ground state.", "The measured crystal that matches it was made under high pressure, and may be only metastable at normal pressure."], "values": {"surface_energy_J_per_m2": 0.52, "work_function_eV": 5.42, "tensile_surface_stress_averaged_over_directions_N_per_m": 0.9, "outer_atoms_move_out_from_slab_middle_A": {"S": 0.06}}, "structure": {"cell": {"a": 5.785}, "sites": [["Cu", "4a", 0, 0, 0], ["S", "8c", 0.3991, 0.3991, 0.3991]], "relaxed_in": "r²SCAN", "starting_structure": "a measured one from the Crystallography Open Database", "slab": {"atoms": 36, "thickness_A": 12.3, "surface_cell": {"a": 5.78, "b": 8.18, "gamma": 90.0}}}, "ground_state": {"method": "r²SCAN", "program": "dft", "energy_above_hull_meV_per_atom": 10, "magnetic_order": "none"}, "run_times": {"this_property": ["The learned potential PET-OMat, first guess at the structure, which DFT may not use (12 atoms): 9 s on 4 vCPUs (AMD EPYC).", "The learned potential PET-OMat, screening and relaxations of candidate slabs, 4 runs: from 2.6 min (at most 112 atoms, 1 face) to 5.8 min (at most 193 atoms, 1 face) on 16 vCPUs (AMD EPYC), summing to 16 min.", "r²SCAN relaxation in a fixed cell, 3 runs (cell with vacuum, 5 steps): from 23 s (24 atoms, 49 k-points) to 62 s (48 atoms, 21 k-points) on 16 vCPUs (AMD EPYC), summing to 2.1 min.", "r²SCAN single point, 6 runs: from 15 s (12 atoms, 1,200 k-points) to 74 s (48 atoms, 50 k-points, cell with vacuum) on 16 vCPUs (AMD EPYC), summing to 3.5 min.", "Together these used 5.8 vCPU-hours.", "These runs were for 3 cuts of its faces together."]}}